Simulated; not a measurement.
{"formula": "MgGa2Se4", "space_group": "I-42m", "property": "refractive index and optical absorption", "method": {"name": "r²SCAN+rVV10 by independent particles, moved to HSE06's gap, without excitons, local fields, phonons or spin–orbit coupling", "program": "dft", "known_error": "In our tests on 54 crystals with direct gaps over 1.2 eV, it missed the refractive index measured below the gap by 3% on average, while Abbe numbers were about a quarter too high, and absorption near the edge was often only half the measured."}, "notes": ["The onsets share the error of HSE06's gap. In our tests on 150 semiconductors to which it gave 1 to 4 eV, HSE06 missed the measured gap by 0.3 eV on average, and was up to about 1 eV too narrow in ionic ones.", "The remaining notes are on the crystal's structure and ground state.", "The gap in r²SCAN+rVV10 is typically 20 to 30% too narrow, by our tests."], "caution": "Some of these results are doubtful; see the notes after them.", "values": {"refractive_index_at_long_wavelengths": 2.46, "electronic_permittivity": 6.05, "refractive_index_at_589_nm": 2.66, "refractive_index_at_589_nm_by_polarisation": {"across c": 2.67, "along c": 2.63}, "birefringence_at_long_wavelengths": 0.013, "birefringence_at_589_nm": 0.045, "abbe_number": null, "onset_of_direct_absorption_at_1_per_μm_eV": 2.29, "onset_above_band_gap_eV": 0.08, "onset_of_direct_absorption_at_10_per_μm_eV": 3.33, "direct_absorption_at_589_nm_per_μm": 0, "efficiency_of_an_ideal_solar_cell_0.5_μm_thick_by_direct_absorption_percent": 15.5}, "measured": ["Measured on MgGa2Se4 (I-4): size of the birefringence 0.048 (at 546 nm, polarizing microscope with Berek compensator)."], "structure": {"cell": {"a": 5.457, "c": 11.683}, "sites": [["Mg", "2a", 0, 0, 0], ["Ga", "4d", 0, 0.5, 0.25], ["Se", "8i", 0.2281, 0.2281, 0.375]], "relaxed_in": "r²SCAN+rVV10", "starting_structure": "a calculated one from the Alexandria database"}, "ground_state": {"method": "r²SCAN+rVV10", "program": "dft", "energy_above_hull_meV_per_atom": 17, "magnetic_order": "none"}, "notes_on_the_results": {"notes": ["Every transition is moved up by 0.51 eV, which makes the least direct gap 2.21 eV, as in HSE06. That is also its band gap.", "The transition across r²SCAN+rVV10's least direct gap, at Γ, is allowed: its Kane energy 2|p|²/m is 4.01 eV, as a mean over polarisations (6.0 across c and 0.00 along c). That is summed over the 2 transitions within about 0.03 eV of the lowest.", "Some polarisation reaches 1 per μm at 2.25 eV, and at 2.60 eV all of them do, a spread of 0.35 eV. By axis, it is first reached at 2.25 eV across c and 2.60 eV along c.", "Up to 9 eV, the mean ε₂, smoothed by 0.1 eV, has peaks of 10 at 6.5 eV and 9.8 at 7.7 eV.", "The mean index rises by 0.1678 from 656 to 486 nm, for an Abbe number of 9.9, which doesn't count, since the crystal absorbs at or near those wavelengths.", "Sunlight (AM1.5G) offers 10.4 mA/cm² above the band gap of 2.21 eV, of which a film 500 nm thick on a mirror, with no reflection at its front, absorbs 8.8. With only the radiative loss of a perfect absorber with that gap, a film's efficiency would be 15.5%.", "Spin–orbit coupling, which is left out, narrows the least direct gap by 0.13 eV, and may move the onsets by as much. The absorption at 589 nm could then be much stronger.", "The remaining notes are on the crystal's structure and ground state.", "The crystal lies 17 meV per atom above another structure of this formula, one built by analogy with a form of ZnGa₂Se₄, in space group I-4."]}, "run_times": {"this_property": ["HSE06 single point with band energies (7 atoms, 75 k-points, bands at 5 k-points): 22 s on 16 vCPUs (AMD EPYC).", "r²SCAN+rVV10 single point with independent-particle optics (7 atoms, 5×5×5 k-mesh, 83 bands, k·p interpolation between the k-points): 41 s on 4 vCPUs (AMD EPYC).", "r²SCAN+rVV10 single point with independent-particle optics (7 atoms, 5×5×5 k-mesh, 1 k-point for the optics, 13 empty bands): 23 s on 4 vCPUs (AMD EPYC).", "Together these used 10 vCPU-minutes."]}}